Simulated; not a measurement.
{"formula": "Rh2Zn3Ga2", "space_group": "C2/m", "property": "orbital make-up of the electronic states", "method": {"name": "r²SCAN, with Löwdin's projections of the states", "program": "our DFT code", "known_error": "In our tests on 61 crystals, our DFT code and VASP agreed within 0.05 eV on a centre and 1 point on a share nine times in ten, but another choice of orbitals often changes a share by 10 to 60% of itself, and typically moves a centre by 0.1 eV, or by 0.3 for an early metal's d and 0.7 for a metal's p."}, "notes": ["Our DFT code projects the states on free atoms' orbitals, made orthogonal by Löwdin's method, and our own script averages over energy, so counts and shares are approximate.", "A shell's centre is the mean energy of the middle 80% of its filled states, over all its element's atoms, and its marks are the means around their 10% and 90% points. Its count includes its share of the bonds, so a formally empty shell has one too.", "In our tests against measurement (in arXiv:1505.05245 and arXiv:2007.11150), r²SCAN put the d states of Zn and Cd 1.6 to 3.2 eV too high.", "Energies are from the Fermi level, and states are counted down to −12 eV, or −17 for Zn 3d, Ga 4s and Ga 4p. A shell may have gaps between its marks, so its centre is a mean and needn't be a level. Weight in a distant band can pull a mark far out, and the centre too.", "Densities of states are of both spins, and are converged to about 5%, except beside narrow peaks and in dips. Those at the Fermi level are averaged over about 0.1 eV, so beside a steep edge they take in its tail.", "The rest of the states lies in shells that aren't named, such as most elements' outer s, or in no orbital, as between the atoms. Most metals' empty p shells aren't projected on, so their neighbours' counts and shares take in part of that weight."], "values": {"filled_shells": {"Rh 4d": {"electrons_per_atom": 8.6, "centre_eV": -2.55, "lower_mark_eV": -5.0, "upper_mark_eV": -1.1}, "Zn 3d": {"electrons_per_atom": 10.0, "centre_eV": -7.6, "lower_mark_eV": -8.2, "upper_mark_eV": -6.9}, "Ga 4s": {"electrons_per_atom": 1.2, "centre_eV": -7.02, "lower_mark_eV": -10.3, "upper_mark_eV": -1.6}, "Ga 4p": {"electrons_per_atom": 2.5, "centre_eV": -4.19, "lower_mark_eV": -8.6, "upper_mark_eV": -0.8}}, "states_at_the_fermi_level_per_eV_per_atom": 0.26, "mean_states_per_eV_per_atom_in_ranges_from_the_fermi_level": {"−1.5 to 0 eV": 0.49, "−0.3 to 0 eV": 0.3, "0 to 0.3 eV": 0.25, "0 to 1.5 eV": 0.22}, "shares_at_the_fermi_level_percent": {"Rh 4d": 41, "Ga 4p": 26, "Ga 4s": 8, "Zn 3d": 1, "the rest": 24}, "states_at_the_fermi_level_per_eV_per_atom_of_its_element": {"Rh 4d": 0.37, "Zn 3d": 0.008, "Ga 4s": 0.07, "Ga 4p": 0.24}}, "structure": {"cell": {"a": 8.826, "b": 3.528, "c": 6.204, "beta": 94.36}, "sites": [["Rh", "4i", 0.4174, 0, 0.2812], ["Zn", "2a", 0, 0, 0], ["Zn", "4i", 0.2915, 0, 0.8636], ["Ga", "4i", 0.1339, 0, 0.4251]], "relaxed_in": "r²SCAN", "starting_structure": "a calculated one from the Alexandria database"}, "ground_state": {"method": "r²SCAN", "program": "our DFT code", "energy_above_hull_meV_per_atom": 37, "magnetic_order": "none"}, "notes_on_the_results": {"notes": ["Within 1.5 eV of the Fermi level the density of states, per eV and atom and averaged over about 0.1 eV, is highest (0.87) at the lower end of that range. Within 1.5 eV of the Fermi level it is lowest (0.18) at +0.65 eV."]}, "run_times": {"this_property": ["Our DFT code, r²SCAN single point with density of states (7 atoms, 726 k-points, 4,400-point k-mesh for the density of states): 40 s on 16 vCPUs (AMD EPYC)."]}}